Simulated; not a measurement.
{"formula": "TiCrFeAl", "space_group": "F-43m", "property": "orbital make-up of the electronic states", "method": {"name": "r²SCAN, with Löwdin's projections of the states", "program": "our DFT code", "known_error": "In our tests on 61 crystals, our DFT code and VASP agreed within 0.05 eV on a centre and 1 point on a share nine times in ten, but another choice of orbitals often changes a share by 10 to 60% of itself, and typically moves a centre by 0.1 eV, or by 0.3 for an early metal's d and 0.7 for a metal's p."}, "notes": ["Our DFT code projects the states on free atoms' orbitals, made orthogonal by Löwdin's method, and our own script averages over energy, so counts and shares are approximate.", "A shell's centre is the mean energy of the middle 80% of its filled states, over all its element's atoms, and its marks are the means around their 10% and 90% points. Its count includes its share of the bonds, so a formally empty shell has one too.", "The shares of the highest filled and the lowest empty state are means over any states that are degenerate with them. Those within 0.3 eV can differ, since a flatter band nearby can outweigh that state.", "The rest of the states lies in shells that aren't named, such as most elements' outer s, or in no orbital, as between the atoms. Most metals' empty p shells aren't projected on, so their neighbours' counts and shares take in part of that weight.", "The remaining notes are on the crystal's structure and ground state.", "r²SCAN puts the magnetic metals Cr, Fe and Co too low in energy beside many of their compounds, so one that has been made can seem unstable, most of all where that element is among its competing phases.", "In an intermetallic compound, boride, carbide or silicide of a transition metal, the gap in r²SCAN can be too wide as well as too narrow.", "r²SCAN can choose the wrong magnetic order, or give one to a crystal that really has none."], "values": {"filled_shells": {"Ti 3d": {"electrons_per_atom": 3.0, "centre_eV": -1.88, "lower_mark_eV": -4.2, "upper_mark_eV": -0.7}, "Cr 3d": {"electrons_per_atom": 5.1, "centre_eV": -2.34, "lower_mark_eV": -4.0, "upper_mark_eV": -1.1}, "Fe 3d": {"electrons_per_atom": 7.0, "centre_eV": -1.49, "lower_mark_eV": -3.0, "upper_mark_eV": -0.8}, "Al 3p": {"electrons_per_atom": 2.6, "centre_eV": -2.89, "lower_mark_eV": -5.1, "upper_mark_eV": -0.9}}, "shares_within_0.3_eV_of_the_valence_band_top_percent": {"Ti 3d": 42, "Fe 3d": 27, "Cr 3d": 15, "Al 3p": 4, "the rest": 12}, "shares_within_0.3_eV_of_the_conduction_band_bottom_percent": {"Cr 3d": 44, "Ti 3d": 34, "Fe 3d": 13, "Al 3p": 2, "the rest": 7}, "shares_of_the_highest_filled_state_percent": {"Ti 3d": 51, "Fe 3d": 21, "Cr 3d": 13, "the rest": 14}, "shares_of_the_lowest_empty_state_percent": {"Cr 3d": 43, "Ti 3d": 41, "Fe 3d": 3, "Al 3p": 2, "the rest": 10}, "other_spins_edge_below_the_valence_band_top_eV": 0.5, "other_spins_edge_above_the_conduction_band_bottom_eV": 0.39, "top_and_bottom_have_opposite_spins": true}, "structure": {"cell": {"a": 5.968}, "sites": [["Ti", "4a", 0, 0, 0], ["Cr", "4c", 0.25, 0.25, 0.25], ["Fe", "4d", 0.75, 0.75, 0.75], ["Al", "4b", 0.5, 0.5, 0.5]], "relaxed_in": "r²SCAN", "starting_structure": "a calculated one from the Open Quantum Materials Database"}, "ground_state": {"method": "r²SCAN", "program": "our DFT code", "energy_above_hull_meV_per_atom": 4, "magnetic_order": "ferromagnetic"}, "notes_on_the_results": {"notes": ["Energies are from the valence-band top, and states are counted down to −12 eV, or −17 for Ti 3d, Cr 3d and Al 3p. A shell may have gaps between its marks, so its centre is a mean and needn't be a level. Weight in a distant band can pull a mark far out, and the centre too."]}, "run_times": {"this_property": ["Our DFT code, r²SCAN single point with density of states (4 atoms, 9×9×9 k-mesh, 16×16×16 k-mesh for the density of states, spin-polarised): 34 s on 4 vCPUs (AMD EPYC)."]}}